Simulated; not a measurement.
{"formula": "TiBe12", "space_group": "I4/mmm", "property": "a first look at the mean thermal expansion and, from orthorhombic up, each axis's", "method": {"name": "quasi-harmonic phonons in a learned potential, starting from the crystal as relaxed in r²SCAN", "program": "the learned potential PET-OMat", "settings": {"potential": "PET-OMat"}, "run_in": "PET-OMat", "by_quantity": ["bulk modulus: PET-OMat, Reuss's bound at 300 K, on a structure that the potential relaxed and DFT didn't", "Grüneisen parameter: PET-OMat, quasi-harmonic to first order, on a structure that the potential relaxed and DFT didn't, at 300 K", "heat capacity: PET-OMat, quasi-harmonic to first order, at constant pressure, on a structure that the potential relaxed and DFT didn't, at 300 K", "linear thermal expansion: PET-OMat, quasi-harmonic to first order, on a structure that the potential relaxed and DFT didn't, at 300 K; a mean over directions"], "in_general": "The potential, not DFT, relaxes the crystal, whose phonons are calculated with it pulled and pushed. Grüneisen's relation gives the expansion, at the volume of 0 K. A potential's phonons can change erratically with strain. Which axis expands most is often wrong. The potential gives the forces and stresses. Our own scripts relax the crystal and take its compliance and force constants by finite differences, phonopy interpolates those, and the scripts sum over the modes.", "caveats": ["This first-order formula was chosen here over the full quasi-harmonic one because it matched measured expansions better, and this crystal may have been among those compared."]}, "caution": "Some of these results are doubtful; see the notes after them.", "values": {"mean_linear_thermal_expansion_at_300_K_by_a_learned_potential_in_10⁻⁶/K": 12.1, "mean_linear_thermal_expansion_from_300_to_1000_K_by_a_learned_potential_in_10⁻⁶/K": null, "mean_Grüneisen_parameter_at_300_K_by_a_learned_potential": 1.33, "thermal_pressure_coefficient_at_300_K_by_a_learned_potential_in_MPa/K": 4.16, "Reuss_bulk_modulus_at_300_K_by_a_learned_potential_in_GPa": "112.4 (and 121.2 at 0 K without vibrations)", "heat_capacity_at_constant_pressure_at_300_K_by_a_learned_potential_in_J/(K·mol_of_atoms)": 16.7, "thermal_expansion_along_a_at_300_K_by_a_learned_potential_in_10⁻⁶/K": 9.4, "thermal_expansion_along_b_at_300_K_by_a_learned_potential_in_10⁻⁶/K": 9.4, "thermal_expansion_along_c_at_300_K_by_a_learned_potential_in_10⁻⁶/K": 17.7}, "structure": {"cell": {"a": 7.321, "c": 4.151}, "sites": [["Ti", "2a", 0, 0, 0], ["Be", "8f", 0.25, 0.25, 0.25], ["Be", "8i", 0.3512, 0, 0], ["Be", "8j", 0.2829, 0.5, 0]], "relaxed_in": "r²SCAN", "starting_structure": "a calculated one from the Materials Project"}, "notes_on_the_results": {"notes": ["Thermal expansion, quasi-harmonic to first order, in the learned potential PET-OMat, which learned PBE. The potential itself relaxed the crystal, to 8.58 Å³ per atom, and every value here is for that structure, which DFT didn't relax. The phonons are on a dense mesh, with the crystal pulled and pushed a little. The axes are those of its cell in I4/mmm, with a = 7.30 and c = 4.18 Å. The values along them are very unsure: the length of our pulls alone can part two equivalent directions by 10 × 10⁻⁶/K, as it did when hcp Zr was treated as orthorhombic. It leaves out electrons, spins, defects, melting and other changes of phase, and any anharmonicity beyond the modes' shift with strain.", "At 300 K the mean linear coefficient is 12.1 × 10⁻⁶/K: 9.4 across c and 17.7 along c. The mean coefficient is 2.2 at 100 K, 8.1 at 200 K, 14.3 at 400 K, 15.6 at 500 K and 16.8 at 700 K. By 1000 K its length along an axis has changed by over 1.7%, beyond which this first-order theory isn't trusted. At face value, and if the crystal stays solid, it gives an average of 16.1 from 300 to 1000 K, which isn't counted as a result. The modes and the stiffness are kept as at 0 K, so a real crystal's coefficient usually rises further when hot.", "At 300 K the coefficient is the mean Grüneisen parameter, 1.33, times the heat capacity, 3.13 J/(K cm³), over three times the bulk modulus, 114.2 GPa by Reuss's bound, all at the volume that zero-point motion gives at 0 K. The first two multiply to the thermal pressure coefficient, by which the pressure rises at fixed volume: 4.16 MPa/K.", "The lowest third of the modes, at 303 cm⁻¹ on average and with 78% of their kinetic energy on Be, have a Grüneisen parameter of 1.37, and add 5.3 × 10⁻⁶/K to the mean coefficient. For the middle third (474 cm⁻¹, 99% on Be) those are 1.28 and 3.9, and for the highest (639 cm⁻¹, 100% on Be) 1.31 and 2.9.", "If the cell were held, the thermal pressure would grow by 3.57 across c and 5.23 along c, in MPa/K. The compliances that turn that into strain, at the volume of 0 K, are S₁₁ + S₁₂ = 3.28, S₁₃ = −0.45 and S₃₃ = 3.99 per TPa.", "Zero-point motion changes the static crystal's volume by +1.82%, and warming to 300 K by a further +0.48%. That takes the bulk modulus from the static crystal's 121.2 GPa to 112.4. The heat capacity at 300 K is 16.5 J/(K·mol of atoms) at constant volume, and 16.7 at constant pressure."], "on_the_method": {"caveats": ["The phonons are on a dense mesh, with the crystal pulled and pushed a little. The axes are those of its cell in I4/mmm, with a = 7.30 and c = 4.18 Å. The values along them are very unsure: the length of our pulls alone can part two equivalent directions by 10 × 10⁻⁶/K, as it did when hcp Zr was treated as orthorhombic. It leaves out electrons, spins, defects, melting and other changes of phase, and any anharmonicity beyond the modes' shift with strain."]}}, "run_times": {"this_calculation": ["The learned potential PET-OMat, relaxation (13 atoms): 11 s on 4 vCPUs (AMD EPYC).", "The learned potential PET-OMat, relaxation, and quasi-harmonic phonons in supercells (13-atom unit cell): 2.2 min on 4 vCPUs (AMD EPYC).", "Together these used 9.5 vCPU-minutes."]}}